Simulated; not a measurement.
{"formula": "CaSe", "space_group": "Fm-3m", "property": "surface energy and band edges", "of": {"face": "(1 0 0)", "termination": "CaSe, with CaSe at 2.95 Å beneath it as cut"}, "method": {"name": "r²SCAN+rVV10 on a slab, with HSE06 for the band edges that are marked so", "program": "dft", "known_error": "In our tests on ten faces, ionisation energies were on average 0.4 eV off in HSE06 and 0.8 in r²SCAN, and up to 1.1 and 1.7 too low (MgO), and seven faces' affinities 0.3 and 0.4 eV off on average, and up to 0.9 and 1.2; the surface energy is untested."}, "notes": ["The cut breaks 11.5 Ca–Se (2.95 Å) bonds per nm², for the two new faces together.", "The slab is bare and stoichiometric. A learned potential (PET-OMat) chose its cut and starting positions, from which r²SCAN+rVV10 relaxed it, with its middle held. A reconstruction may have been missed.", "The remaining notes are on the crystal's structure and ground state.", "The gap in r²SCAN+rVV10 is typically 20 to 30% too narrow, by our tests."], "structure": {"cell": {"a": 5.908}, "sites": [["Ca", "4a", 0, 0, 0], ["Se", "4b", 0.5, 0.5, 0.5]], "relaxed_in": "r²SCAN+rVV10", "starting_structure": "a measured one from the Crystallography Open Database", "slab": {"atoms": 14, "thickness_A": 20.7, "surface_cell": {"a": 4.18, "b": 4.18, "gamma": 90.0}}}, "values": {"surface_energy_J_per_m2": 0.56, "ionisation_energy_eV": 4.92, "electron_affinity_eV": 2.48, "ionisation_energy_hse06_eV": 5.17, "electron_affinity_hse06_eV": 2.2, "gap_at_face_eV": 2.45, "tensile_surface_stress_averaged_over_directions_N_per_m": 1.0, "outer_atoms_move_out_from_slab_middle_A": {"Ca": -0.08, "Se": 0.05}}, "measured": ["Measured on CaSe (Fm-3m): electron affinity 2.32 eV (temperature dependence of conductivity and thermionic emission)."], "ground_state": {"method": "r²SCAN+rVV10", "program": "dft", "energy_above_hull_meV_per_atom": 0, "magnetic_order": "none"}, "run_times": {"this_property": ["The learned potential PET-OMat, first guess at the structure, which DFT may not use (2 atoms): 11 s on 4 vCPUs (AMD EPYC).", "The learned potential PET-OMat, screening and relaxations of candidate slabs, 3 runs (at most 128 atoms): from 19 s (1 face) to 71 s (7 faces) on 16 vCPUs (AMD EPYC), summing to 2.0 min.", "r²SCAN+rVV10 relaxation in a fixed cell, 3 runs (cell with vacuum): from 7 s (10 atoms, 16 k-points, 3 steps) to 16 s (14 atoms, 12 k-points, 5 steps) on 4 vCPUs (AMD EPYC), summing to 31 s.", "r²SCAN+rVV10 relaxation in a fixed cell, 7 runs (cell with vacuum): from 15 s (20 atoms, 12 k-points, 5 steps) to 77 s (64 atoms, 6 k-points, 4 steps) on 16 vCPUs, summing to 4.3 min.", "r²SCAN+rVV10 single point, 13 runs: from 3 s (2 atoms, 225 k-points) to 20 s (20 atoms, 20 k-points, cell with vacuum) on 4 vCPUs, summing to 1.8 min.", "r²SCAN+rVV10 single point, 7 runs (cell with vacuum): from 17 s (24 atoms, 16 k-points) to 83 s (64 atoms, 8 k-points) on 16 vCPUs (Intel Xeon), summing to 4.2 min.", "r²SCAN+rVV10 single point with band energies, 5 runs (cell with vacuum): from 14 s (14 atoms, 25 k-points, bands at 23 k-points) to 3.9 min (64 atoms, 8 k-points, bands at 18 k-points) on 16 vCPUs (Intel Xeon), summing to 8.3 min.", "r²SCAN+rVV10 single point with band energies, 2 runs (2 atoms, bands at 1 k-point): 3 s (6×6×6 k-mesh) and 3 s (5×5×5 k-mesh) on 4 vCPUs (AMD EPYC).", "HSE06 single point, 6 runs: from 6 s (2 atoms, 6×6×6 k-mesh) to 5.0 min (48 atoms, 3 k-points, cell with vacuum) on 16 vCPUs, summing to 7.4 min.", "Together these used 7.2 vCPU-hours.", "These runs were for 5 cuts of its faces together."]}}